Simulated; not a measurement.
{"formula": "KPrS2", "space_group": "R-3m", "property": "electric field gradients and quadrupole couplings", "method": {"name": "r²SCAN+rVV10", "program": "our DFT code", "known_error": "In our tests on 74 crystals, 83 quadrupole couplings of various elements lay typically 10% from the measured ones, and within 25% four times in five, though small ones can be far off."}, "notes": ["The gradients are for atoms at rest. Vzz is the tensor's principal value of largest size. A coupling is the size of eQVzz/h, for the isotope's tabulated quadrupole moment Q (Stone, IAEA, INDC(NDS)-0833, 2021).", "Any hyperfine field from the 4f moments of Pr is left out.", "The remaining notes are on the crystal's structure and ground state.", "Pr is calculated as trivalent, with its 4f electrons held in the core, so their moment and levels are left out. Its PAW file is pslibrary's, regenerated with an added f projector that was set by agreement with VASP.", "The gap in r²SCAN+rVV10 is usually too narrow, but the 4f levels that are left out, above all Pr's and Tb's, can really lie inside a wide gap, and make the real one narrower still."], "caution": "The crystal's structure or ground state is in some doubt; see the notes after the results.", "structure": {"cell": {"a": 4.206, "c": 21.872}, "sites": [["K", "3a", 0, 0, 0], ["Pr", "3b", 0, 0, 0.5], ["S", "6c", 0, 0, 0.2375]], "relaxed_in": "r²SCAN+rVV10", "starting_structure": "a measured one from the Crystallography Open Database"}, "values": {"sites": {"K": {"Vzz_1e21_V_per_m2": -1.19, "asymmetry": 0.0, "Vzz_axis": "along c", "isotope": "39K", "quadrupole_coupling_size_MHz": 1.74, "highest_NQR_line_MHz": 0.871}, "Pr": {"Vzz_1e21_V_per_m2": null}, "S": {"Vzz_1e21_V_per_m2": 0.103, "asymmetry": 0.0, "isotope": "33S", "quadrupole_coupling_size_MHz": 0.172, "highest_NQR_line_MHz": 0.086}}}, "ground_state": {"method": "r²SCAN+rVV10", "program": "our DFT code", "energy_above_hull_meV_per_atom": 0, "magnetic_order_without_4f_moments": "none"}, "notes_on_the_results": {"notes": ["In 10²¹ V/m², Vzz comes out as +4.04 (asymmetry 0.00) at Pr. That isn't given as a value, since the 4f electrons are frozen as a round shell, which leaves out their own gradient.", "The remaining notes are on the crystal's structure and ground state.", "Learned potentials relaxed some other structures of this formula and put them higher, and DFT didn't calculate them, so one may still be lower."]}, "run_times": {"this_property": ["Our DFT code, r²SCAN+rVV10 single point with electric field gradients (4 atoms, 392 k-points): 8 s on 4 vCPUs (AMD EPYC)."]}}